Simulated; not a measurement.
{"series": "Ions by the loss of NH2 from MH2(NH2), in the gas", "what_changes": "the central atom, M", "about": "These values are gathered from the members' own records, and the series may have further members that aren't given here. A pair of members is compared in the methods that have both. The methods disagree on it if two put it in opposite orders, each by more than any stated margin, and it's otherwise too close to tell if one is within that margin. Signs are counted likewise. A percentage is null where the mean size is within the margin. Agreement between methods doesn't show that they're right.", "quantities": [{"quantity": "the threshold at 0 K of dissociative attachment, with the electron on what is lost, in eV", "methods_and_checks": ["A threshold is the least energy that an electron has to bring for the parts at rest, with no barrier or resonance calculated, and a negative one means that the step gives out energy. Single points in PySCF, in a triple-zeta basis with diffuse functions (quadruple zeta for CCSD(T)), on ωB97X-D3(BJ) structures, with a shared spin–orbit shift and, unless the value is vertical, zero-point energy. A member may never have been made. Each ion has the lowest form that any start reached. Other isomers weren't searched for, and may lie lower. Thresholds of attachment aren't checked against measurements."], "members": [{"member": "e⁻ + ScH2(NH2) → ScH2 + NH2⁻", "ωB97M-V": 3.68, "PBE0-D3(BJ)": 3.72, "r²SCAN-D4": 3.72, "B2GP-PLYP-D3(BJ)": 3.77, "CCSD(T)": 3.85}, {"member": "e⁻ + YH2(NH2) → YH2 + NH2⁻", "ωB97M-V": 3.74, "PBE0-D3(BJ)": 3.69, "r²SCAN-D4": 3.65, "B2GP-PLYP-D3(BJ)": 3.71, "CCSD(T)": 3.7}, {"member": "e⁻ + LaH2(NH2) → LaH2 + NH2⁻", "ωB97M-V": 3.6, "PBE0-D3(BJ)": 3.51, "r²SCAN-D4": 3.44, "B2GP-PLYP-D3(BJ)": 3.5, "CCSD(T)": 3.46}, {"member": "e⁻ + BH2(NH2) → BH2 + NH2⁻", "ωB97M-V": 5.44, "PBE0-D3(BJ)": 5.41, "r²SCAN-D4": 5.25, "B2GP-PLYP-D3(BJ)": 5.32, "CCSD(T)": 5.29}, {"member": "e⁻ + AlH2(NH2) → AlH2 + NH2⁻", "ωB97M-V": 4.06, "PBE0-D3(BJ)": 3.91, "r²SCAN-D4": 3.88, "B2GP-PLYP-D3(BJ)": 3.98, "CCSD(T)": 3.95}, {"member": "e⁻ + GaH2(NH2) → GaH2 + NH2⁻", "ωB97M-V": 3.29, "PBE0-D3(BJ)": 3.31, "r²SCAN-D4": 3.26, "B2GP-PLYP-D3(BJ)": 3.35, "CCSD(T)": 3.32}, {"member": "e⁻ + InH2(NH2) → InH2 + NH2⁻", "ωB97M-V": 2.63, "PBE0-D3(BJ)": 2.62, "r²SCAN-D4": 2.54, "B2GP-PLYP-D3(BJ)": 2.63, "CCSD(T)": 2.6}, {"member": "e⁻ + SiH2(NH2) → SiH2 + NH2⁻", "ωB97M-V": 2.68, "PBE0-D3(BJ)": 3.03, "r²SCAN-D4": 3.11, "B2GP-PLYP-D3(BJ)": 2.85, "CCSD(T)": 2.68}, {"member": "e⁻ + GeH2(NH2) → GeH2 + NH2⁻", "ωB97M-V": 1.81, "PBE0-D3(BJ)": 2.06, "r²SCAN-D4": 2.11, "B2GP-PLYP-D3(BJ)": 1.93, "CCSD(T)": 1.8}, {"member": "e⁻ + SnH2(NH2) → SnH2 + NH2⁻", "ωB97M-V": 1.41, "PBE0-D3(BJ)": 1.56, "r²SCAN-D4": 1.61, "B2GP-PLYP-D3(BJ)": 1.41, "CCSD(T)": 1.33}, {"member": "e⁻ + PH2(NH2) → PH2 + NH2⁻", "ωB97M-V": 2.6, "PBE0-D3(BJ)": 2.59, "r²SCAN-D4": 2.42, "B2GP-PLYP-D3(BJ)": 2.49, "CCSD(T)": 2.44}, {"member": "e⁻ + AsH2(NH2) → AsH2 + NH2⁻", "ωB97M-V": 2.02, "PBE0-D3(BJ)": 2.1, "r²SCAN-D4": 1.97, "B2GP-PLYP-D3(BJ)": 2.01, "CCSD(T)": 1.96}, {"member": "e⁻ + SbH2(NH2) → SbH2 + NH2⁻", "ωB97M-V": 1.86, "PBE0-D3(BJ)": 1.94, "r²SCAN-D4": 1.83, "B2GP-PLYP-D3(BJ)": 1.87, "CCSD(T)": 1.82}], "agreement": {"margin": 0.05, "all methods": {"on_each_member's_sign": {"agree": 13, "disagree": 0}, "on_each_pair's_order": {"agree": 73, "disagree": 2, "too_close_to_tell": 3}}, "PBE0-D3(BJ) against ωB97M-V": {"on_each_member's_sign": {"agree": 13, "disagree": 0}, "on_each_pair's_order": {"agree": 73, "disagree": 0, "too_close_to_tell": 5}, "mean_difference": 0.0485, "mean_absolute_difference_as_percent_of_the_mean_size": 3.4, "mean_absolute_difference_in_changes_between_members_as_percent_of_their_mean_size": 12.0}, "r²SCAN-D4 against ωB97M-V": {"on_each_member's_sign": {"agree": 13, "disagree": 0}, "on_each_pair's_order": {"agree": 73, "disagree": 2, "too_close_to_tell": 3}, "mean_difference": -0.00231, "mean_absolute_difference_as_percent_of_the_mean_size": 5.1, "mean_absolute_difference_in_changes_between_members_as_percent_of_their_mean_size": 16.6}, "B2GP-PLYP-D3(BJ) against ωB97M-V": {"on_each_member's_sign": {"agree": 13, "disagree": 0}, "on_each_pair's_order": {"agree": 74, "disagree": 1, "too_close_to_tell": 3}, "mean_difference": 0.0, "mean_absolute_difference_as_percent_of_the_mean_size": 2.3, "mean_absolute_difference_in_changes_between_members_as_percent_of_their_mean_size": 8.2}, "CCSD(T) against ωB97M-V": {"on_each_member's_sign": {"agree": 13, "disagree": 0}, "on_each_pair's_order": {"agree": 74, "disagree": 1, "too_close_to_tell": 3}, "mean_difference": -0.0477, "mean_absolute_difference_as_percent_of_the_mean_size": 2.6, "mean_absolute_difference_in_changes_between_members_as_percent_of_their_mean_size": 7.6}}}, {"quantity": "the threshold at 0 K of dissociative ionisation, in eV", "methods_and_checks": ["A threshold is the least energy that an electron has to bring for the parts at rest, with no barrier or resonance calculated, and a negative one means that the step gives out energy. Single points in PySCF, in a triple-zeta basis with diffuse functions (quadruple zeta for CCSD(T)), on ωB97X-D3(BJ) structures, with a shared spin–orbit shift and, unless the value is vertical, zero-point energy. A member may never have been made. Each ion has the lowest form that any start reached. Other isomers weren't searched for, and may lie lower. The check that follows covers only the members that are marked as within it. On 16 measured thresholds of dissociative ionisation (of halomethanes, three hydrides and three carbonyls), ωB97M-V is off by a mean of 0.25 eV (2.1%), which passes the limit of 3% that was set beforehand, as do its trends."], "members": [{"member": "e⁻ + ScH2(NH2) → ScH2⁺ + NH2 + 2 e⁻", "note": "The methods disagree on the spin of ScH2⁺: the triplet is lower in PBE0-D3(BJ), by up to 0.02 eV. The relaxed ScH2⁺ is taken as the singlet in every method.", "ωB97M-V": 11.04, "PBE0-D3(BJ)": 11.0, "r²SCAN-D4": 10.98, "B2GP-PLYP-D3(BJ)": 11.16, "CCSD(T)": 11.27}, {"member": "e⁻ + YH2(NH2) → YH2⁺ + NH2 + 2 e⁻", "ωB97M-V": 10.56, "PBE0-D3(BJ)": 10.45, "r²SCAN-D4": 10.4, "B2GP-PLYP-D3(BJ)": 10.55, "CCSD(T)": 10.61}, {"member": "e⁻ + BH2(NH2) → BH2⁺ + NH2 + 2 e⁻", "ωB97M-V": 14.27, "PBE0-D3(BJ)": 14.38, "r²SCAN-D4": 14.33, "B2GP-PLYP-D3(BJ)": 14.17, "CCSD(T)": 14.22}, {"member": "e⁻ + AlH2(NH2) → AlH2⁺ + NH2 + 2 e⁻", "ωB97M-V": 11.69, "PBE0-D3(BJ)": 11.67, "r²SCAN-D4": 11.7, "B2GP-PLYP-D3(BJ)": 11.69, "CCSD(T)": 11.77}, {"member": "e⁻ + GaH2(NH2) → GaH2⁺ + NH2 + 2 e⁻", "ωB97M-V": 10.92, "PBE0-D3(BJ)": 10.9, "r²SCAN-D4": 10.96, "B2GP-PLYP-D3(BJ)": 10.95, "CCSD(T)": 11.04}, {"member": "e⁻ + InH2(NH2) → InH2⁺ + NH2 + 2 e⁻", "ωB97M-V": 9.96, "PBE0-D3(BJ)": 9.86, "r²SCAN-D4": 9.87, "B2GP-PLYP-D3(BJ)": 9.92, "CCSD(T)": 10.0}, {"member": "e⁻ + SiH2(NH2) → SiH2⁺ + NH2 + 2 e⁻", "ωB97M-V": 12.4, "PBE0-D3(BJ)": 12.5, "r²SCAN-D4": 12.51, "B2GP-PLYP-D3(BJ)": 12.39, "CCSD(T)": 12.51}, {"member": "e⁻ + GeH2(NH2) → GeH2⁺ (as loosely held pieces) + NH2 + 2 e⁻", "note": "GeH2⁺ has 2 stretched or broken Ge–H bonds (2.19 Å) and 1 new H–H contact at a bonding distance (0.77 Å). Without the long bonds, its pieces are Ge (Hirshfeld charge +0.82) and H2 (Hirshfeld charge +0.18). So this value isn't comparable with an intact ion's.", "ωB97M-V": 11.22, "PBE0-D3(BJ)": 11.4, "r²SCAN-D4": 11.54, "B2GP-PLYP-D3(BJ)": 11.32, "CCSD(T)": 11.41}, {"member": "e⁻ + SnH2(NH2) → SnH2⁺ (as loosely held pieces) + NH2 + 2 e⁻", "note": "SnH2⁺ has 2 stretched or broken Sn–H bonds (2.47 Å) and 1 new H–H contact at a bonding distance (0.76 Å). Without the long bonds, its pieces are Sn (Hirshfeld charge +0.86) and H2 (Hirshfeld charge +0.14). So this value isn't comparable with an intact ion's.", "ωB97M-V": 9.8, "PBE0-D3(BJ)": 9.86, "r²SCAN-D4": 9.96, "B2GP-PLYP-D3(BJ)": 9.67, "CCSD(T)": 9.8}, {"member": "e⁻ + PH2(NH2) → PH2⁺ + NH2 + 2 e⁻", "ωB97M-V": 12.95, "PBE0-D3(BJ)": 13.12, "r²SCAN-D4": 13.11, "B2GP-PLYP-D3(BJ)": 12.93, "CCSD(T)": 12.95}, {"member": "e⁻ + AsH2(NH2) → AsH2⁺ + NH2 + 2 e⁻", "ωB97M-V": 12.0, "PBE0-D3(BJ)": 12.13, "r²SCAN-D4": 12.17, "B2GP-PLYP-D3(BJ)": 12.0, "CCSD(T)": 12.03}, {"member": "e⁻ + SbH2(NH2) → SbH2⁺ + NH2 + 2 e⁻", "ωB97M-V": 11.17, "PBE0-D3(BJ)": 11.21, "r²SCAN-D4": 11.24, "B2GP-PLYP-D3(BJ)": 11.12, "CCSD(T)": 11.14}], "agreement": {"margin": 0.05, "all methods": {"on_each_member's_sign": {"agree": 12, "disagree": 0}, "on_each_pair's_order": {"agree": 62, "disagree": 2, "too_close_to_tell": 2}}, "PBE0-D3(BJ) against ωB97M-V": {"on_each_member's_sign": {"agree": 12, "disagree": 0}, "on_each_pair's_order": {"agree": 64, "disagree": 0, "too_close_to_tell": 2}, "mean_difference": 0.0417, "mean_absolute_difference_as_percent_of_the_mean_size": 0.8, "mean_absolute_difference_in_changes_between_members_as_percent_of_their_mean_size": 8.1}, "r²SCAN-D4 against ωB97M-V": {"on_each_member's_sign": {"agree": 12, "disagree": 0}, "on_each_pair's_order": {"agree": 63, "disagree": 1, "too_close_to_tell": 2}, "mean_difference": 0.0658, "mean_absolute_difference_as_percent_of_the_mean_size": 1.0, "mean_absolute_difference_in_changes_between_members_as_percent_of_their_mean_size": 10.5}, "B2GP-PLYP-D3(BJ) against ωB97M-V": {"on_each_member's_sign": {"agree": 12, "disagree": 0}, "on_each_pair's_order": {"agree": 64, "disagree": 0, "too_close_to_tell": 2}, "mean_difference": -0.00917, "mean_absolute_difference_as_percent_of_the_mean_size": 0.4, "mean_absolute_difference_in_changes_between_members_as_percent_of_their_mean_size": 5.6}, "CCSD(T) against ωB97M-V": {"on_each_member's_sign": {"agree": 12, "disagree": 0}, "on_each_pair's_order": {"agree": 64, "disagree": 1, "too_close_to_tell": 1}, "mean_difference": 0.0642, "mean_absolute_difference_as_percent_of_the_mean_size": 0.7, "mean_absolute_difference_in_changes_between_members_as_percent_of_their_mean_size": 6.9}}}, {"quantity": "the threshold at 0 K of dissociative attachment, with the electron on what remains, in eV", "methods_and_checks": ["A threshold is the least energy that an electron has to bring for the parts at rest, with no barrier or resonance calculated, and a negative one means that the step gives out energy. Single points in PySCF, in a triple-zeta basis with diffuse functions (quadruple zeta for CCSD(T)), on ωB97X-D3(BJ) structures, with a shared spin–orbit shift and, unless the value is vertical, zero-point energy. A member may never have been made. Each ion has the lowest form that any start reached. Other isomers weren't searched for, and may lie lower. Thresholds of attachment aren't checked against measurements."], "members": [{"member": "e⁻ + ScH2(NH2) → ScH2⁻ + NH2", "note": "In ωB97M-V, ScH2⁻ is a mixture of spins (⟨S²⟩ is 0.46, against 0.00 for a pure singlet), and no energy is corrected for that.", "ωB97M-V": 3.7, "PBE0-D3(BJ)": 3.49, "r²SCAN-D4": 3.42, "B2GP-PLYP-D3(BJ)": 3.78, "CCSD(T)": 3.73}, {"member": "e⁻ + YH2(NH2) → YH2⁻ + NH2", "note": "In the reference determinant of CCSD(T), YH2⁻ is a mixture of spins (⟨S²⟩ is 0.41, against 0.00 for a pure singlet), which makes CCSD(T) less sure.", "ωB97M-V": 3.6, "PBE0-D3(BJ)": 3.47, "r²SCAN-D4": 3.3, "B2GP-PLYP-D3(BJ)": 3.53, "CCSD(T)": 3.37}, {"member": "e⁻ + BH2(NH2) → BH2⁻ + NH2", "note": "The singlet of BH2⁻ lies too close to its triplet to be sure of its spin.", "ωB97M-V": 5.84, "PBE0-D3(BJ)": 5.55, "r²SCAN-D4": 5.29, "B2GP-PLYP-D3(BJ)": 5.82, "CCSD(T)": 5.75}, {"member": "e⁻ + AlH2(NH2) → AlH2⁻ + NH2", "ωB97M-V": 3.62, "PBE0-D3(BJ)": 3.46, "r²SCAN-D4": 3.48, "B2GP-PLYP-D3(BJ)": 3.7, "CCSD(T)": 3.56}, {"member": "e⁻ + GaH2(NH2) → GaH2⁻ + NH2", "ωB97M-V": 2.78, "PBE0-D3(BJ)": 2.74, "r²SCAN-D4": 2.69, "B2GP-PLYP-D3(BJ)": 2.92, "CCSD(T)": 2.85}, {"member": "e⁻ + InH2(NH2) → InH2⁻ + NH2", "ωB97M-V": 1.94, "PBE0-D3(BJ)": 1.84, "r²SCAN-D4": 1.77, "B2GP-PLYP-D3(BJ)": 1.95, "CCSD(T)": 1.91}, {"member": "e⁻ + SiH2(NH2) → SiH2⁻ + NH2", "ωB97M-V": 2.37, "PBE0-D3(BJ)": 2.33, "r²SCAN-D4": 2.26, "B2GP-PLYP-D3(BJ)": 2.47, "CCSD(T)": 2.34}, {"member": "e⁻ + GeH2(NH2) → GeH2⁻ + NH2", "ωB97M-V": 1.47, "PBE0-D3(BJ)": 1.44, "r²SCAN-D4": 1.34, "B2GP-PLYP-D3(BJ)": 1.55, "CCSD(T)": 1.46}, {"member": "e⁻ + SnH2(NH2) → SnH2⁻ + NH2", "ωB97M-V": 0.94, "PBE0-D3(BJ)": 0.87, "r²SCAN-D4": 0.8, "B2GP-PLYP-D3(BJ)": 0.94, "CCSD(T)": 0.88}, {"member": "e⁻ + PH2(NH2) → PH2⁻ + NH2", "ωB97M-V": 2.04, "PBE0-D3(BJ)": 1.98, "r²SCAN-D4": 1.83, "B2GP-PLYP-D3(BJ)": 2.02, "CCSD(T)": 1.95}, {"member": "e⁻ + AsH2(NH2) → AsH2⁻ + NH2", "ωB97M-V": 1.5, "PBE0-D3(BJ)": 1.47, "r²SCAN-D4": 1.34, "B2GP-PLYP-D3(BJ)": 1.53, "CCSD(T)": 1.46}, {"member": "e⁻ + SbH2(NH2) → SbH2⁻ + NH2", "ωB97M-V": 1.22, "PBE0-D3(BJ)": 1.18, "r²SCAN-D4": 1.09, "B2GP-PLYP-D3(BJ)": 1.27, "CCSD(T)": 1.22}], "agreement": {"margin": 0.05, "all methods": {"on_each_member's_sign": {"agree": 12, "disagree": 0}, "on_each_pair's_order": {"agree": 61, "disagree": 1, "too_close_to_tell": 4}}, "PBE0-D3(BJ) against ωB97M-V": {"on_each_member's_sign": {"agree": 12, "disagree": 0}, "on_each_pair's_order": {"agree": 62, "disagree": 0, "too_close_to_tell": 4}, "mean_difference": -0.1, "mean_absolute_difference_as_percent_of_the_mean_size": 3.9, "mean_absolute_difference_in_changes_between_members_as_percent_of_their_mean_size": 5.7}, "r²SCAN-D4 against ωB97M-V": {"on_each_member's_sign": {"agree": 12, "disagree": 0}, "on_each_pair's_order": {"agree": 63, "disagree": 1, "too_close_to_tell": 2}, "mean_difference": -0.201, "mean_absolute_difference_as_percent_of_the_mean_size": 7.8, "mean_absolute_difference_in_changes_between_members_as_percent_of_their_mean_size": 8.0}, "B2GP-PLYP-D3(BJ) against ωB97M-V": {"on_each_member's_sign": {"agree": 12, "disagree": 0}, "on_each_pair's_order": {"agree": 64, "disagree": 0, "too_close_to_tell": 2}, "mean_difference": 0.0383, "mean_absolute_difference_as_percent_of_the_mean_size": 2.2, "mean_absolute_difference_in_changes_between_members_as_percent_of_their_mean_size": 4.5}, "CCSD(T) against ωB97M-V": {"on_each_member's_sign": {"agree": 12, "disagree": 0}, "on_each_pair's_order": {"agree": 63, "disagree": 0, "too_close_to_tell": 3}, "mean_difference": -0.045, "mean_absolute_difference_as_percent_of_the_mean_size": 2.4, "mean_absolute_difference_in_changes_between_members_as_percent_of_their_mean_size": 5.1}}}]}